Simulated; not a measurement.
{"formula": "TiIBr", "space_group": "Pmn2_1", "property": "band gap", "method": {"name": "HSE06, without phonons or spin–orbit coupling, but for the values that name the coupling", "program": "dft", "known_error": "In our tests on 44 magnetic insulators of 3d metals, HSE06 missed the measured gap, mostly an edge of absorption, by 0.7 eV on average, and was usually too wide."}, "notes": ["HSE06's band edges were sought on its k-mesh, at points where the ground state's bands lie at or near their edges, and where its own levels pointed to a narrower gap. So a place that symmetry doesn't fix is usually taken from those bands, and is only rough.", "Excitations within a partly filled d shell can absorb light far below this gap.", "That is with the moments along c, and is only an estimate, since a magnet's band edges may be other states in the two methods.", "Coordinates of k are in the reciprocal axes of the conventional cell.", "The remaining notes are on the crystal's structure and ground state.", "r²SCAN+U+rVV10 can choose the wrong magnetic order, or give one to a crystal that really has none."], "caution": "The crystal's structure or ground state is in some doubt; see the notes after the results.", "structure": {"cell": {"a": 4.069, "b": 6.954, "c": 13.209}, "sites": [["Ti", "2a", 0, -0.0593, -0.0024], ["Ti", "2a", 0, 0.5467, 0.5], ["I", "2a", 0, 0.2835, 0.8689], ["I", "2a", 0, 0.8885, 0.6285], ["Br", "2a", 0, 0.2182, 0.3879], ["Br", "2a", 0, 0.6112, 0.1097]], "relaxed_in": "r²SCAN+U+rVV10 (U = 1.4 eV on Ti)", "starting_structure": "a calculated one from the Open Quantum Materials Database"}, "values": {"band_gap_eV": 2.55, "gap_type": "indirect", "valence_top_at": "zone-boundary point k = (0.5, 0, 0.5)", "conduction_bottom_at": "Γ", "least_direct_gap_eV": 2.75, "least_direct_gap_at": "near k = (0.36, 0.48, 0.02)", "band_gap_with_spin_orbit_eV": 2.53, "sizes_of_the_largest_moments_within_atomic_spheres_μB": {"Ti": 1.61}}, "ground_state": {"method": "r²SCAN+U+rVV10", "program": "dft", "energy_above_hull_meV_per_atom": 7, "band_gap_eV": 2.08, "band_gap_with_spin_orbit_eV": 2.06, "magnetic_order": "antiferromagnetic"}, "notes_on_the_results": {"notes": ["The gap with spin–orbit coupling is HSE06's, less the 0.02 eV that the coupling takes from the gap in r²SCAN+U+rVV10 on this structure.", "The remaining notes are on the crystal's structure and ground state.", "The crystal's relaxation moved far from the starting structure."]}, "run_times": {"this_property": ["HSE06 single point with band energies, 2 runs (12 atoms, 20 k-points, bands at 8 k-points, spin-polarised): 2.1 to 2.4 min each on 16 vCPUs (Intel Xeon).", "PBEsol+U single point, 2 runs (12 atoms, 8 k-points, spin-polarised): 21 to 23 s each on 4 vCPUs (Intel Xeon).", "PBEsol+U search for the lowest filling of the orbitals (12 atoms, 8 k-points, spin-polarised, light settings): 96 s on 4 vCPUs (Intel Xeon).", "Together these used 80 vCPU-minutes."]}}